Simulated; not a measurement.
{"formula": "PdAg", "space_group": "Pmmn", "property": "Bader charges", "method": {"name": "r²SCAN, with Bader's analysis of the density", "program": "our DFT code", "known_error": "In our tests on over 100 crystals, our DFT code's and VASP's mean charges of an element differed by 0.01 e in the median, and by about 0.3 e at most, in perchlorates, where our DFT code's match a calculation with all the electrons."}, "notes": ["A Bader charge is not an oxidation state: in a salt it's usually smaller, and in an alloy it also counts how the atoms share the space.", "Our own script averages the atoms' charges, and gives any maximum of the density on a bond between two like atoms of a non-metal or metalloid to those atoms.", "Electrons between the atoms, as in an electride, count as an atom's unless the density has a maximum there."], "structure": {"origin_choice": 2, "cell": {"a": 2.826, "b": 4.008, "c": 5.649}, "sites": [["Pd", "2a", 0.25, 0.25, 0.1216], ["Ag", "2a", 0.25, 0.25, 0.6294]], "relaxed_in": "r²SCAN", "starting_structure": "a calculated one from the Alexandria database"}, "values": {"mean_charges_e": {"Pd": -0.11, "Ag": 0.11}, "mean_basin_volumes_Å3": {"Pd": 16.2, "Ag": 15.8}}, "ground_state": {"method": "r²SCAN", "program": "our DFT code", "energy_above_hull_meV_per_atom": 12, "magnetic_order": "none"}, "notes_on_the_results": {"notes": ["The remaining notes are on the crystal's structure and ground state.", "The crystal lies 12 meV per atom above another structure of this formula, one from the Materials Project in space group R-3m."]}, "run_times": {"this_property": ["Our DFT code, r²SCAN single point with Bader charges (4 atoms, 3,264 k-points): 40 s on 4 vCPUs (Intel Xeon)."]}}